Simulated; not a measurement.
{"formula": "C13H17NO3S3", "space_group": "P-1", "property": "refractive index and optical absorption", "method": {"name": "r²SCAN+rVV10 by independent particles, moved to HSE06's gap, without excitons, local fields, phonons or spin–orbit coupling", "program": "dft", "known_error": "In our tests on three crystals of molecules or rare-gas atoms the refractive index was 6 to 9% too high, partly because their relaxed cells are denser than the measured ones."}, "notes": ["Local fields, which are strong in a molecule or a molecular ion, would lower the index most along its bonds, and can halve the birefringence, though they hardly changed a carbonate's.", "The onsets rest on HSE06's gap, which is too narrow in such crystals, and leave out excitons, which lower a real edge and so take back much of that error, or reverse it. In our two tests, that gap lay 0.3 and 0.4 eV above the measured edge of absorption.", "Coordinates of k are in the reciprocal axes of the conventional cell.", "The remaining notes are on the crystal's structure and ground state.", "In a crystal of molecules, the gap in r²SCAN+rVV10 was typically 35 to 45% narrower than by G₀W₀ in our tests."], "caution": "Some of these results are doubtful; see the notes after them.", "structure": {"cell": {"a": 6.281, "b": 10.308, "c": 11.204, "alpha": 99.05, "beta": 97.81, "gamma": 98.08}, "sites": [["C", "2i", 0.0221, 0.2235, 0.4662], ["C", "2i", 0.0035, 0.4067, 0.8565], ["C", "2i", 0.0333, 0.2331, 0.9778], ["C", "2i", 0.0872, 0.7928, 0.6675], ["C", "2i", 0.1402, 0.8161, 0.4513], ["C", "2i", 0.1279, 0.3423, 0.932], ["C", "2i", 0.1923, 0.8065, 0.0501], ["C", "2i", 0.2203, 0.6382, 0.174], ["C", "2i", 0.1744, 0.1588, 0.0509], ["C", "2i", 0.2673, 0.7086, 0.6765], ["C", "2i", 0.3198, 0.7436, 0.1267], ["C", "2i", 0.3456, 0.7526, 0.4694], ["C", "2i", 0.4378, 0.7659, 0.606], ["H", "2i", 0.0341, 0.2328, 0.2752], ["H", "2i", 0.0607, 0.7907, 0.3557], ["H", "2i", 0.0791, 0.4903, 0.8207], ["H", "2i", 0.1495, 0.1607, 0.4713], ["H", "2i", 0.0792, 0.0887, 0.0946], ["H", "2i", 0.1893, 0.9242, 0.4714], ["H", "2i", 0.2189, 0.3705, 0.5778], ["H", "2i", 0.2688, 0.8889, 0.013], ["H", "2i", 0.2019, 0.6046, 0.6358], ["H", "2i", 0.1809, 0.5501, 0.4319], ["H", "2i", 0.2647, 0.1015, 0.9907], ["H", "2i", 0.3023, 0.3763, 0.9553], ["H", "2i", 0.2934, 0.2268, 0.121], ["H", "2i", 0.3384, 0.7123, 0.7716], ["H", "2i", 0.4944, 0.7761, 0.1505], ["H", "2i", 0.4696, 0.8031, 0.4251], ["H", "2i", 0.4176, 0.2815, 0.3834], ["O", "2i", 0.1186, 0.361, 0.5011], ["O", "2i", 0.3024, 0.4219, 0.2499], ["O", "2i", 0.4011, 0.3815, 0.7165], ["N", "2i", 0.3117, 0.6102, 0.4142], ["S", "2i", 0.2153, 0.9655, 0.7284], ["S", "2i", 0.3719, 0.5638, 0.2797], ["S", "2i", 0.4771, 0.0594, 0.3214]], "relaxed_in": "r²SCAN+rVV10", "starting_structure": "a measured one from the Crystallography Open Database"}, "values": {"refractive_index_at_long_wavelengths": 1.75, "electronic_permittivity": 3.07, "refractive_index_at_589_nm": 1.78, "refractive_index_at_589_nm_by_polarisation": {"at 32° from c": 1.7, "at 22° from b": 1.81, "nearly perpendicular to the bc plane": 1.84}, "birefringence_at_long_wavelengths": 0.126, "birefringence_at_589_nm": 0.141, "abbe_number": 33, "onset_of_direct_absorption_at_1_per_μm_eV": 4.01, "onset_above_band_gap_eV": 0.42, "onset_of_direct_absorption_at_10_per_μm_eV": 5.32, "direct_absorption_at_589_nm_per_μm": 0, "efficiency_of_an_ideal_solar_cell_0.5_μm_thick_by_direct_absorption_percent": 0.3}, "ground_state": {"method": "r²SCAN+rVV10", "program": "dft", "energy_above_hull_meV_per_atom": 173, "magnetic_order": "none"}, "notes_on_the_results": {"notes": ["Every transition is moved up by 1.00 eV, which makes the least direct gap 3.60 eV, as in HSE06. That is also its band gap, to within 0.02 eV.", "The transition across r²SCAN+rVV10's least direct gap, at the zone-boundary point k = (0.5, 0, −0.5), is weak: its Kane energy 2|p|²/m is 0.03 eV, as a mean over polarisations. That is summed over the 2 transitions within about 0.03 eV of the lowest. The first transition at that point whose mean Kane energy is 1 eV or more lies 1.86 eV higher.", "Direct absorption that is under 1 per μm, but can still matter in a thick piece, begins at the least direct gap of 3.60 eV.", "Some polarisation reaches 1 per μm at 3.61 eV, but from 4.63 to 4.95 eV none does, and only at 5.36 eV do they all. The first polarisation lies at 16° from a and the last at 39° from a, 53° apart. In between, the strongest absorption falls back to 0.00 per μm, at 4.86 eV.", "Up to 11 eV, the mean ε₂, smoothed by 0.1 eV, has 6 peaks, of which the lowest in energy and the most prominent are 2.6 at 5.5 eV, 2.7 at 5.9 eV, 1.4 at 7.1 eV and 3.2 at 9.9 eV.", "A weaker band lies below the main absorption, and the onset at 1 per μm may be either's.", "The remaining notes are on the crystal's structure and ground state.", "Its volume ends 16% smaller and its cell's c ends 7% shorter than in the measured structure from which it began. The calculation leaves out thermal and zero-point expansion."]}, "run_times": {"this_property": ["HSE06 single point with band energies (74 atoms, 16 k-points, bands at 5 k-points): 38 s on 32 vCPUs (Intel Xeon).", "r²SCAN+rVV10 single point with independent-particle optics (74 atoms, 30 k-points, 283 bands, k·p interpolation between the k-points): 49 s on 16 vCPUs (AMD EPYC).", "r²SCAN+rVV10 single point with independent-particle optics (74 atoms, 30 k-points, 1 k-point for the optics, 102 empty bands): 37 s on 16 vCPUs (AMD EPYC).", "Together these used 43 vCPU-minutes."]}}